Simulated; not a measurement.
{"fragment": "Al(Me-amd)(C2H5)", "formula": "AlC6H14N2", "abbreviations": {"Me-amd": "N,N'-dimethylacetamidinate, C4H9N2"}, "face": "η₂-CuAl(001)", "about": "Part of a network of reactions for the thermal atomic layer deposition of CuAl on itself. The slab was cut from the crystal at rev-vdW-DF2's lattice (a = 12.064, b = 4.085, c = 6.914 Å), and is 11.3 Å thick, with its lowest 70% of atoms held and Al and Cu outermost. That cell is monoclinic, with β = 124.9°. In rev-vdW-DF2 it had the lowest surface energy of 43 endings of 6 low-index faces that aren't polar, each in its smallest cell, at chemical potentials midway between those of the film's equilibria with its two neighbouring solids. In rev-vdW-DF2's tests of this slab with Cl, CO and an adatom, a finer k-mesh than the energies' moved an energy of adsorption by up to 0.02 eV (1.6%), a wider cell (where the site was the same) by 0.01 eV (1.1%), and more held layers by 0.05 eV (3.6%), where the percentages are of those energies' mean size. The film is taken to be this form of the crystal, though it may grow in another, or be amorphous.", "method": "Plane-wave PAW DFT. rev-vdW-DF2 made the structures and vibrations, from starts that learned potentials proposed, and r²SCAN+rVV10, optB88-vdW and RPBE are single points on those structures. optB88-vdW is close kin to rev-vdW-DF2, so their agreement shows little, and RPBE has no dispersion, so it binds large fragments too weakly. A star marks what is adsorbed. Each fragment is alone in its cell on a clean face, where a film that grows is crowded and rough. Energies are electronic, with no zero-point energy unless they say so. The slab is Al60Cu55, with its lowest 80 atoms held, in a cell of 1.23 nm² by 30 Å, with a dipole correction. Its k-mesh is 2×2 shifted for structures and 3×3 shifted for energies, which are extrapolated from a Gaussian smearing of 0.2 eV. Each energy had a search for lower electronic states. rev-vdW-DF2's also tested for a magnet, and the other methods have spin only where it found one. Free molecules and solids were relaxed in rev-vdW-DF2 too, in cells and meshes of their own, and each method has one cutoff for them and the slab. Atoms count as bonded within 1.22 times the sum of their covalent radii plus 0.1 Å, and hollows of different stacking aren't told apart. Wavenumbers are with the slab held still, so by the reduced mass the stretch of a bond to one of its atoms is too low, by up to about half where that atom is much the lighter.", "search": "The learned potential PET-MAD relaxed 112 starts, which were made by docking it at random sites. It then tried 96 changes to the lowest. Another learned potential relaxed 144 more starts. DFT relaxed 4 of the proposed structures.", "known_errors": ["Against 9 binding energies of H, O and small molecules on Ru, Rh and Ir, derived from measurements, the mean absolute error was 0.33 eV (29% of the mean size) in rev-vdW-DF2, 0.49 (43%) in r²SCAN+rVV10, 0.33 (29%) in optB88-vdW and 0.29 (25%) in RPBE. In rev-vdW-DF2, all of them were too strong. RPBE's error is mostly that of NH₃ and two alkanes, which it binds too weakly or not at all. In rev-vdW-DF2, 7 differences between them of over 0.2 eV (0.61 on average) were 25% off, and 100% had the right sign. So rev-vdW-DF2 missed our pass mark (0.2 eV and 25%, with differences under 50% off and 85% right in sign). Trends between faces are barely tested. No measured case had a halogen, a precursor or a large ligand, or was on Mo or a compound.", "In all 26 whole reactions that were checked against tabulated enthalpies (of metal halides, carbonyls and RuO₄), all four methods put the way from the gaseous precursor to the film too far uphill, by a mean 1.6 to 1.9 eV a molecule (47% to 57% of the mean size). Their spread doesn't show this error, and how it's shared among the steps is unknown.", "A random 75 early fragments were searched again, about three times as hard and from another seed. In rev-vdW-DF2 that found a state over 0.1 eV lower (3% of a mean formation energy) in 6 of them, by at most 0.8 eV. The larger ones among them had had about 50 to 65 starts on PET-MAD, where later ones have 112."], "formation_energy_eV": {"reaction": "Al(solid) + 6 CH4(g) + 2 NH3(g) → Al(Me-amd)(C2H5)* + 8 H2(g)", "rev-vdW-DF2": 2.64, "r²SCAN+rVV10": 3.28, "optB88-vdW": 2.2, "RPBE": 5.36, "range": "3.16 eV, 94% of their mean size (1.08 eV without RPBE)", "signs": "agree"}, "in_rev-vdW-DF2": {"bonded": "Al to 2 Al and 1 Cu; N to 1 Al (×2); C to 1 Al", "bonds_to_the_slab_Å": {"Al1–Cu(s)": [2.41], "Al1–Al(s)": [2.88, 2.88], "N13–Al(s)": [1.99], "C14–Al(s)": [2.08], "N19–Al(s)": [1.99]}, "own_bonds_Å": {"Al1–C2": 1.98, "C2–C5": 1.54, "Al1–N13": 1.97, "C9–N13": 1.48, "Al1–C14": 2.52, "N13–C14": 1.55, "C14–C15": 1.52, "Al1–N19": 1.96, "C14–N19": 1.55, "N19–C20": 1.48}, "bader_charge_e": -0.99, "bader_charges_e": {"Al1": 2.16, "C2": -0.66, "C5": 0.03, "C9": 0.31, "N13": -1.48, "C14": -0.08, "C15": 0.02, "N19": -1.48, "C20": 0.31}, "work_function_eV": {"clean": 4.09, "with_it": 3.6}, "d_band_centre_of_the_bonded_atoms_when_clean_eV": -3.45, "largest_move_of_a_slab_atom_Å": 0.47, "poses_and_their_eV_above_it_on_the_structures_mesh": [["Al to 2 Al and 1 Cu; N to 1 Al (×2); C to 1 Al", 0.0], ["Al to 2 Al and 1 Cu; N to 1 Al (×2); C to 1 Al", 0.07], ["Al to 2 Al and 1 Cu; N to 1 Al (×2)", 0.67]], "structure_Å": "Al1 0.00 0.00 2.14; C2 -0.49 -0.99 3.78; H3 -1.57 -0.83 3.98; H4 0.04 -0.55 4.64; C5 -0.20 -2.50 3.69; H6 -0.48 -3.04 4.61; H7 -0.76 -2.97 2.86; H8 0.87 -2.70 3.51; C9 2.91 0.42 2.89; H10 3.16 -0.65 2.82; H11 3.83 0.99 2.63; H12 2.64 0.64 3.93; N13 1.82 0.71 1.94; C14 1.28 2.16 1.89; C15 1.76 2.97 3.09; H16 1.33 3.98 3.05; H17 2.85 3.09 3.05; H18 1.50 2.53 4.07; N19 -0.26 1.94 1.95; C20 -1.03 2.76 2.89; H21 -0.98 3.84 2.63; H22 -2.09 2.46 2.83; H23 -0.70 2.64 3.94; Cu(s) -0.37 -0.62 -0.15; Al(s) 2.10 -0.19 0.19; Al(s) -1.18 1.75 0.19; Al(s) 1.85 3.15 0.16"}, "run_times": ["a search for a fragment's poses with the learned potential PET-MAD (138 atoms): 1,703 s on 16 vCPUs (Intel Xeon).", "relaxations with a learned potential, and not DFT (138 atoms): 37 s on one shared H100.", "rev-vdW-DF2 relaxation of a slab, 5 runs (115 to 138 atoms): 109 to 578 s each on 16 vCPUs (AMD EPYC, Intel Xeon).", "rev-vdW-DF2 single point on a slab, with a search for lower electronic states, 3 runs (115 to 138 atoms): 36 to 881 s each on 16 vCPUs (AMD EPYC, Intel Xeon).", "r²SCAN+rVV10 single point on a slab, with a search for lower electronic states, 2 runs (115 to 138 atoms): 228 to 253 s each on 16 vCPUs (AMD EPYC).", "optB88-vdW single point on a slab, with a search for lower electronic states, 2 runs (115 to 138 atoms): 135 to 229 s each on 16 vCPUs (Intel Xeon).", "RPBE single point on a slab, with a search for lower electronic states, 2 runs (115 to 138 atoms): 85 to 194 s each on 16 vCPUs (AMD EPYC, Intel Xeon).", "rev-vdW-DF2 force constants of an adsorbate by finite differences in the DFT code, 4 runs (138 atoms): 2,136 to 3,026 s each on 16 vCPUs (Intel Xeon)."]}